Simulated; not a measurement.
{"material": "Cu₂Al₃ with Fe on 3 of 8 Cu sites", "family": "alloyed compounds of solder joints and wire bonds", "design": {"compound": "Cu2Al3", "pad_additive": "Fe", "pad_percent": 40, "solder_additive": "none", "solder_percent": 20}, "formula": "Cu5Fe3Al12", "started_from": "a structure of the plain compound from a list of calculated crystals, which a learned potential may have relaxed", "space_group_of_that_start": "P-3m1", "method": "r²SCAN, at 0 K, with the cell and atoms relaxed and without spin–orbit coupling", "check_against_measurements": {"summary": "For plain compounds the change of volume passed its check against diffraction, where differences between two missed by 1.6 percentage points (root mean square, 106 crystals), or 2.1 for those of Fe and Co (19). So did an additive's effect on it in alloys without Fe or Co, missing by 0.8 in 10 series. The heat was compared with calorimetry on 52 crystals, and on 11 additions, whose effects it missed by 3.7 kJ for each mole of atoms, against a bar of 2.5, and the energy above rivals is unchecked.", "properties": {"change of volume": {"bar": "missed, with an error in an additive's effect of 1.01 percentage points in alloys with Fe or Co, the only ones that missed, against a bar of 1 and 1.7 for predicting no change", "least_change_taken_as_resolved": "2.2 percentage points"}, "heat of reaction": {"bar": "missed, with an error in a change of 11 kJ for each mole of atoms, against a bar of 8 and 27 for predicting no change", "least_change_taken_as_resolved": "11.1 kJ/mol of atoms"}}}, "warnings": "The compound is in the lowest of the ordered structures that were tried, which isn't always the one that is known, and it may form only when hot or under pressure. Most measured compounds of Cu, Ni, Fe and Co give out more heat than is calculated, so a positive heat needn't mean that one doesn't form. The rivals are the elements and a list of binary compounds, calculated in the same way, with no solid solutions or ternary compounds. Phonons aren't tested.", "volume_change_on_forming_from_the_solid_elements_percent": 1.39, "heat_of_formation_kJ_per_mole_of_atoms": -22.38, "energy_above_its_rivals_kJ_per_mole_of_atoms": -1.96, "rivals_lowest_mixture_by_shares_of_the_atoms": {"CuAl": 0.5, "Fe3Al": 0.063, "Fe4Al13": 0.437}, "largest_move_of_an_atom_on_relaxing_angstrom": 0.17, "largest_strain_of_the_cells_shape_percent": 1.0, "passes_the_test_of_stability": true, "test_of_stability": "On relaxing, no atom moves by over 0.6 Å and the cell's shape strains by at most 12%. The crystal also lies at most 5 kJ for each mole of atoms above its rivals, or, if the compound without additives already lies above its own rivals, at most 5 kJ more than that.", "volume_cubic_angstrom_per_atom": 14.369, "density_g_per_cm3": 4.675, "structure_before_relaxing": {"cell_angstrom": [[4.9373, -4.0612, 0.0], [4.9373, 4.0612, 0.0], [-4.9373, 0.0, 7.0342]], "symbols": ["Al", "Al", "Al", "Cu", "Cu", "Al", "Al", "Al", "Cu", "Fe", "Al", "Al", "Al", "Fe", "Cu", "Al", "Al", "Al", "Cu", "Fe"], "fractional_positions": [[-0.0, -0.0, 0.0], [0.34294, 0.34294, 0.33333], [0.15706, 0.65706, 0.16667], [0.58825, 0.58825, 0.33333], [0.91175, 0.41175, 0.16667], [0.5, 0.0, 0.5], [0.84294, 0.34294, 0.83333], [0.65706, 0.65706, 0.66667], [0.08825, 0.58825, 0.83333], [0.41175, 0.41175, 0.66667], [0.5, 0.5, 0.0], [0.84294, 0.84294, 0.33333], [0.65706, 0.15706, 0.16667], [0.08825, 0.08825, 0.33333], [0.41175, 0.91175, 0.16667], [0.0, 0.5, 0.5], [0.34294, 0.84294, 0.83333], [0.15706, 0.15706, 0.66667], [0.58825, 0.08825, 0.83333], [0.91175, 0.91175, 0.66667]]}, "structure_after_relaxing": {"cell_angstrom": [[4.9246, -4.1225, -0.0172], [4.9246, 4.1225, -0.0172], [-4.9488, 0.0, 7.0949]], "symbols": ["Al", "Al", "Al", "Cu", "Cu", "Al", "Al", "Al", "Cu", "Fe", "Al", "Al", "Al", "Fe", "Cu", "Al", "Al", "Al", "Cu", "Fe"], "fractional_positions": [[0.00357, 0.00357, -0.00141], [0.34675, 0.34675, 0.333], [0.14604, 0.67104, 0.16883], [0.5904, 0.5904, 0.32456], [0.90704, 0.40882, 0.16623], [0.51043, 0.00105, 0.50392], [0.83588, 0.32812, 0.82105], [0.65381, 0.65381, 0.67127], [0.09022, 0.59063, 0.83655], [0.39152, 0.39152, 0.65541], [0.5085, 0.5085, -0.00823], [0.85598, 0.85598, 0.35064], [0.67104, 0.14604, 0.16883], [0.10848, 0.10848, 0.34269], [0.40882, 0.90704, 0.16623], [0.00105, 0.51043, 0.50392], [0.32812, 0.83588, 0.82105], [0.15134, 0.15134, 0.67093], [0.59063, 0.09022, 0.83655], [0.90039, 0.90039, 0.66799]]}, "additives_sites": "One ordered arrangement, the lowest that the learned potential PET-MAD found on relaxing candidates. It also gave the starting volume.", "moments_from_a_parallel_start_bohr_magnetons": [-0.03, -0.02, -0.03, -0.01, -0.02, -0.04, -0.03, -0.04, -0.03, 1.82, -0.03, -0.03, -0.03, 1.89, -0.02, -0.04, -0.03, -0.03, -0.03, 1.1], "unused_percentage": "Where the design's additive is \"none\", nothing is added, and the percentage beside it has no effect.", "run_times": ["search of arrangements with the learned potential PET-MAD (20 atoms): 50 s on 16 vCPUs (AMD EPYC).", "r²SCAN relaxation of the cell, 4 runs (20 atoms): 845 to 1,651 s each on 16 vCPUs (Intel Xeon)."]}